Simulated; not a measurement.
{"formula": "V2OF5", "space_group": "P1", "property": "Bader charges", "method": {"name": "r²SCAN+U (U = 1 eV on V), with Bader's analysis of the density", "program": "our DFT code", "known_error": "In our tests on over 100 crystals, our DFT code's and VASP's mean charges of an element differed by 0.01 e in the median, and by about 0.3 e at most, in perchlorates, where our DFT code's match a calculation with all the electrons."}, "notes": ["Sites are numbered by element in the order of the structure's list, and are given only where an element's atoms differ by 0.05 e or more.", "A Bader charge is not an oxidation state: in a salt it's usually smaller, and in an alloy it also counts how the atoms share the space.", "Our own script averages the atoms' charges, and gives any maximum of the density on a bond between two like atoms of a non-metal or metalloid to those atoms.", "The remaining notes are on the crystal's structure and ground state.", "In our tests on five chlorides and bromides, the gap in r²SCAN with a U was up to 1.5 eV too narrow. We have tested no fluoride, whose gap may be several eV too narrow.", "r²SCAN+U can choose the wrong magnetic order, or give one to a crystal that really has none."], "values": {"mean_charges_e": {"V": 2.24, "O": -0.9, "F": -0.72}, "charges_of_unlike_sites_e": {"V1": 2.29, "V2": 2.19, "V3": 2.29, "V4": 2.19, "V5": 2.29, "V6": 2.19, "V7": 2.29, "V8": 2.19}, "mean_basin_volumes_Å3": {"V": 7.3, "O": 14.8, "F": 14.1}}, "structure": {"cell": {"a": 5.123, "b": 5.294, "c": 17.08, "alpha": 88.61, "beta": 81.42, "gamma": 61.59}, "sites": [["V", "1a", 0, 0, 0], ["V", "1a", 0.0113, 0.5441, 0.4957], ["V", "1a", 0.2596, 0.3679, 0.129], ["V", "1a", 0.2721, 0.9174, 0.6262], ["V", "1a", 0.5055, 0.2656, 0.7483], ["V", "1a", 0.5076, 0.7785, 0.2476], ["V", "1a", 0.7623, 0.133, 0.3773], ["V", "1a", 0.7674, 0.6521, 0.8778], ["O", "1a", 0.299, 0.0955, 0.1828], ["O", "1a", 0.3678, 0.0836, 0.7085], ["O", "1a", 0.7998, 0.8631, 0.4329], ["O", "1a", 0.859, 0.8189, 0.9625], ["F", "1a", 0.1863, 0.2352, 0.0354], ["F", "1a", 0.1938, 0.4393, 0.8391], ["F", "1a", 0.1927, 0.9511, 0.3363], ["F", "1a", 0.1888, 0.7467, 0.5359], ["F", "1a", 0.2531, 0.2153, 0.5592], ["F", "1a", 0.2347, 0.7106, 0.0671], ["F", "1a", 0.293, 0.6067, 0.689], ["F", "1a", 0.3258, 0.568, 0.2134], ["F", "1a", 0.3317, 0.3768, 0.4076], ["F", "1a", 0.3461, 0.8655, 0.9145], ["F", "1a", 0.6855, 0.4854, 0.7877], ["F", "1a", 0.6887, 0.2001, 0.0886], ["F", "1a", 0.696, 0.6906, 0.5857], ["F", "1a", 0.6927, 0.9896, 0.2836], ["F", "1a", 0.7464, 0.9652, 0.8138], ["F", "1a", 0.7393, 0.4555, 0.3122], ["F", "1a", 0.7935, 0.3375, 0.9384], ["F", "1a", 0.8307, 0.3335, 0.4602], ["F", "1a", 0.8306, 0.6119, 0.1594], ["F", "1a", 0.8516, 0.1312, 0.6625]], "relaxed_in": "r²SCAN+U (U = 1 eV on V)", "starting_structure": "a calculated one from the Materials Project"}, "ground_state": {"method": "r²SCAN+U", "program": "our DFT code", "energy_above_hull_meV_per_atom": 0, "magnetic_order": "ferromagnetic"}, "run_times": {"this_property": ["Our DFT code, r²SCAN+U single point with Bader charges (32 atoms, 112 k-points, spin-polarised): 6.5 min on 16 vCPUs (Intel Xeon)."]}}